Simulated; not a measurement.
{"formula": "Co2MnSe4", "space_group": "Fd-3m", "property": "magnetocrystalline anisotropy and orbital moments", "method": {"name": "r²SCAN with spin–orbit coupling, by second variation with a local stand-in for r²SCAN's exchange–correlation kernel in the spins' response", "program": "dft", "known_error": "We haven't tested its orbital moments against measurements."}, "notes": ["The crystal and its order are cubic, so to second order in the coupling no direction is favoured. The fourth-order constant that is left isn't calculated.", "Orbital moments are means over a site's atoms, within atomic spheres, in second variation, and positive where parallel to the atom's spin.", "The finest k-mesh has 64 points, with 148 empty bands and a smearing of 0.05 eV.", "The remaining notes are on the crystal's structure and ground state.", "r²SCAN can choose the wrong magnetic order, or give one to a crystal that really has none."], "caution": "The crystal's structure or ground state is in some doubt; see the notes after the results.", "values": {"anisotropy_constant_MJ_per_m3": null, "orbital_moments_μB": {"spins along a": {"Mn": 0.016, "Se": 0.002}}}, "structure": {"origin_choice": 2, "cell": {"a": 10.179}, "sites": [["Co", "16c", 0, 0, 0], ["Mn", "8b", 0.375, 0.375, 0.375], ["Se", "32e", 0.2349, 0.2349, 0.2349]], "relaxed_in": "r²SCAN", "starting_structure": "a calculated one from the Alexandria database"}, "ground_state": {"method": "r²SCAN", "program": "dft", "energy_above_hull_meV_per_atom": 28, "magnetic_order": "antiferromagnetic"}, "notes_on_the_results": {"notes": ["In the calculated order, spins are opposed in all of the Mn–Mn pairs at 4.41 Å. The real crystal's pattern can be another.", "Spin–orbit coupling is added to the collinear state by second variation. In r²SCAN the spin moments within atomic spheres are Mn ±4.03, Se ±0.04 μB. Without spin–orbit coupling, and on a rough k-mesh, the gap is about 0.8 eV.", "The remaining notes are on the crystal's structure and ground state.", "Without a U, the gap in r²SCAN of a compound with moments on an open d shell can be several times too narrow."]}, "run_times": {"this_property": ["r²SCAN single point with force-theorem magnetic anisotropy (14 atoms, 4×4×4 k-mesh, spin-polarised): 88 s on 4 vCPUs (AMD EPYC)."]}}